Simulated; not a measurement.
{"material": "ZrO2 with Ca on 3.12% of the cation sites and compensating vacancies on 1.56% of the O sites, as a (001) film at -1% biaxial strain", "series": ["Fluorite oxides with 1 Ca on cation sites and 1 anion vacancy, in a cell of 32 formula units, as a (001) film at -1% strain: the host changes", "ZrO2 with 1 X on cation sites and 1 anion vacancy, in a cell of 32 formula units, as a (001) film at -1% strain: the element X changes", "ZrO2 with 1 Ca on cation sites and 1 anion vacancy, in a cell of 32 formula units, as a (001) film: the strain changes"], "method": "Plane-wave PAW DFT in our DFT code, with static nuclei, in a neutral periodic cell of 32 formula units, Zr31CaO63. Structures were searched with the learned potential PET-MAD, which also proposed the steps, and relaxed on r²SCAN+rVV10's forces at the k-point (¼, ¼, ¼). Values in r²SCAN, PBEsol and LDA are each relaxed again in that functional, on its own lattice, and HSE06's are single points on the r²SCAN+rVV10 structures. Energies, gaps and charges are taken on four k-points that include Γ, after a search for lower electronic states, which also tries spin in the main method, and in the others if the gap is narrow. A gap is between the last filled and the first empty level there, a defect's included. The smooth cutoff is centred at 570 eV, or 510 eV in HSE06. The film is a bulk cell with no surfaces, whose plane is held at this strain from the same composition's stress-free polar phase (positive is tensile). It can stretch and shear out of that plane. The polar phase's long axis is a, its polar and spacer layers alternate along b, and its polar axis is c. Space groups are those of the pure oxides. The starting state was tested for a plateau by relaxing its atoms further, towards 0.001 eV/Å, and then its cell if they moved, and any fall of over 0.5 meV per formula unit was kept. The reversed states and any minimum on a route weren't tested so. The cations are in one fixed quasi-random arrangement. Coordinations are Hoppe's effective ones, with their weighted bond lengths. The dopants' and vacancies' sites aren't searched again in the reversed state, so it can differ in energy. Uniform reversal is a climbing elastic band on which the rows of anions along c are held in step, as is the ions' net shift along a and b. The atoms are otherwise free. A barrier is its top over the starting state. That top wasn't tested for a second unstable direction, so a lower way may lie beside it. The polarisation is half the charge that a reversal moves along c, by Berry phases. Those phases, and the images' and the reversed state's energies, are at (¼, ¼, ¼). The steepest slope is the field along c at which the band's own path would run downhill throughout. Nothing is relaxed in a field, so it only estimates the intrinsic coercive field. Real films switch by nuclei and moving walls, at lower fields. The free path holds no atoms, and its barrier depends on the cell's size. It was searched with PET-MAD, on which its way between the saddles rests. The other methods have only the saddle that is highest in the main one.", "known_errors": ["The checks against measurements give mean differences, for r²SCAN+rVV10 unless another method is named. Our marks were set beforehand. A value's is in brackets, and changes between compositions or stresses have to be within 50% of their size, with 80% going the right way.", "The polarisation by the tetragonal route, against spontaneous ones inferred from Y-doped HfO2 films: 12% off on 3 values (mark 20%). This met our marks.", "That polarisation, against √3 times the remanent one of (111) HfO2 films with Ce, Y or Zr: 2.1 times as large on 5 values (mark 20%); the changes are 46% off; 2 of 2 go the right way. This missed our marks. A remanent value counts only the part of a film that is polar and switches.", "The steepest slope of a uniform reversal's energy against its polarisation, on the route where it's least, against the coercive fields along c of (111) HfO2 films with Ce, Y or Zr: 7.7 times as large on 5 values (mark 50%). This missed our marks. Films switch by nuclei and moving walls.", "Barriers have no measured values. Other dopants weren't checked, nor the effects of vacancies or strain.", "VASP's r²SCAN+rVV10 differs by 4% on 22 barriers (of 74 meV per formula unit on average).", "In undoped crystals, on 24 barriers (of 106 meV per formula unit on average), the differences from the RPA are 5% for r²SCAN+rVV10, 7% for r²SCAN, 5% for PBEsol, 9% for LDA and 12% for HSE06.", "The free path is searched twice, the second time harder, and the lower sound one is kept. ", "Our DFT code warns that the Berry phases' mesh is coarse, but 2×2×4 k-points changed 15 polarisations by 0.3% at most.", "Another quasi-random arrangement of the dopants changed 48 uniform barriers by 11% on average, and 37 meV per formula unit at most."], "starting_state": {"r²SCAN+rVV10": {"a_b_c_A": [5.22, 5.014, 5.137], "volume_per_cation_site_A3": 33.61, "by_element": {"Ca": {"coordination": 5.9, "bond_A": 2.289, "bader_charge_e": 1.58}, "Zr": {"coordination": 6.7, "bond_A": 2.136, "bader_charge_e": 2.69}, "O": {"coordination": 3.4, "bond_A": 2.137, "bader_charge_e": -1.35}}, "mean_anion_shifts_from_fluorite_A": {"tetragonal_along_a": 0.34, "polar_along_c": 0.283, "antipolar_along_c": 0.278}, "mean_stress_in_the_plane_GPa": -4.6}, "gap_eV": {"r²SCAN+rVV10": 3.91, "HSE06": 5.04}}, "uniform_reversal": {"by the tetragonal structure": {"motion": "The threefold oxygens go back through their fluorite sites, and the same layers end polar.", "barrier_meV_per_formula_unit": {"r²SCAN+rVV10": 33.8, "r²SCAN": 33.4, "PBEsol": 32.4, "HSE06": 31.9}, "polarisation_uC_per_cm2": {"r²SCAN+rVV10": 51.6, "r²SCAN": 50.1, "PBEsol": 52.2, "LDA": 53.2}, "steepest_slope_as_a_field_there_and_back_MV_per_cm": {"r²SCAN+rVV10": [8.0, 5.7], "r²SCAN": [8.1, 5.8], "PBEsol": [7.7, 5.7], "LDA": [7.1, 6.8]}, "reversed_state's_energy_meV_per_formula_unit": {"r²SCAN+rVV10": 16.2, "r²SCAN": 15.4, "PBEsol": 14.7, "LDA": 14.9}, "r²SCAN+rVV10": {"tetragonal_minimum": "yes", "anions'_mean_travel_against_the_cations_A": 0.545, "effective_charge_of_an_anion_over_that_travel_e": -2.02, "images": {"charge_switched_uC_per_cm2": [0.0, 6.7, 13.6, 20.6, 26.9, 39.0, 51.0, 62.7, 72.4, 80.5, 89.3, 96.5, 103.1], "energy_meV_per_formula_unit": [0.0, 5.4, 16.8, 26.0, 28.9, 21.5, 13.7, 20.3, 30.0, 33.7, 29.0, 20.5, 16.2], "largest_force_left_eV_per_A": 0.03}}, "top": {"r²SCAN+rVV10": {"a_b_c_A": [5.22, 5.014, 5.138], "angles_deg": [90.5, 89.8, 90.0], "volume_per_cation_site_A3": 33.62, "by_element": {"Ca": {"coordination": 6.4, "bond_A": 2.292, "bader_charge_e": 1.58}, "Zr": {"coordination": 6.4, "bond_A": 2.131, "bader_charge_e": 2.69}, "O": {"coordination": 3.3, "bond_A": 2.135, "bader_charge_e": -1.35}}, "mean_anion_shifts_from_fluorite_A": {"tetragonal_along_a": 0.288, "polar_along_c": -0.135, "antipolar_along_c": -0.112}, "mean_stress_in_the_plane_GPa": -4.8}, "gap_eV": {"r²SCAN+rVV10": 4.25, "HSE06": 5.37}}}, "with the layers changing roles": {"motion": "The spacer layers turn polar as the polar ones turn into spacers. Halfway is the Pbcn structure, or the tetragonal one where the antipolar shift vanishes.", "barrier_meV_per_formula_unit": {"r²SCAN+rVV10": 44.2, "r²SCAN": 43.0, "PBEsol": 42.8, "LDA": 40.2, "HSE06": 41.6}, "polarisation_uC_per_cm2": {"r²SCAN+rVV10": 52.1, "r²SCAN": 50.5, "PBEsol": 52.6, "LDA": 53.8}, "steepest_slope_as_a_field_there_and_back_MV_per_cm": {"r²SCAN+rVV10": [8.0, 7.1], "r²SCAN": [8.0, 6.9], "PBEsol": [7.8, 6.8], "LDA": [9.2, 6.2]}, "reversed_state's_energy_meV_per_formula_unit": {"r²SCAN+rVV10": 21.3, "r²SCAN": 20.5, "PBEsol": 21.1, "LDA": 22.7}, "antipolar_shift_near_halfway_A": {"r²SCAN+rVV10": 0.01, "r²SCAN": 0.01, "PBEsol": 0.01, "LDA": 0.01}, "r²SCAN+rVV10": {"anions'_mean_travel_against_the_cations_A": 0.551, "effective_charge_of_an_anion_over_that_travel_e": -2.02, "images": {"charge_switched_uC_per_cm2": [0.0, 11.0, 21.6, 31.6, 40.6, 47.7, 51.4, 57.1, 63.3, 71.8, 81.4, 93.1, 104.3], "energy_meV_per_formula_unit": [0.0, 12.1, 27.7, 29.9, 23.3, 18.1, 17.1, 18.7, 25.5, 37.3, 44.1, 33.3, 21.3], "largest_force_left_eV_per_A": 0.03}}, "top": {"r²SCAN+rVV10": {"a_b_c_A": [5.22, 5.014, 5.141], "angles_deg": [90.5, 89.7, 90.0], "volume_per_cation_site_A3": 33.64, "by_element": {"Ca": {"coordination": 6.4, "bond_A": 2.301, "bader_charge_e": 1.58}, "Zr": {"coordination": 6.4, "bond_A": 2.128, "bader_charge_e": 2.69}, "O": {"coordination": 3.3, "bond_A": 2.132, "bader_charge_e": -1.35}}, "mean_anion_shifts_from_fluorite_A": {"tetragonal_along_a": 0.293, "polar_along_c": -0.138, "antipolar_along_c": 0.126}, "mean_stress_in_the_plane_GPa": -5.1}, "gap_eV": {"r²SCAN+rVV10": 4.16, "HSE06": 5.28}}}, "across the cation planes": {"motion": "The threefold oxygens go on through a plane of cations, by the Pbcm structure. That moves charge the opposite way to the other two routes.", "barrier_meV_per_formula_unit": {"r²SCAN+rVV10": 131.7, "r²SCAN": 141.5, "PBEsol": 136.5, "LDA": 137.9, "HSE06": 160.6}, "polarisation_uC_per_cm2": {"r²SCAN+rVV10": 64.5, "r²SCAN": 65.5, "PBEsol": 64.6, "LDA": 65.4}, "steepest_slope_as_a_field_there_and_back_MV_per_cm": {"r²SCAN+rVV10": [14.9, 14.9], "r²SCAN": [15.7, 15.6], "PBEsol": [15.6, 15.6], "LDA": [16.1, 16.0]}, "reversed_state's_energy_meV_per_formula_unit": {"r²SCAN+rVV10": -0.1, "r²SCAN": -0.1, "PBEsol": -0.1, "LDA": -0.1}, "r²SCAN+rVV10": {"anions'_mean_travel_against_the_cations_A": 0.697, "effective_charge_of_an_anion_over_that_travel_e": -1.97, "images": {"charge_switched_uC_per_cm2": [0.0, 7.7, 17.3, 30.3, 46.7, 64.5, 82.3, 98.7, 111.7, 121.4, 129.1], "energy_meV_per_formula_unit": [0.0, 6.9, 30.2, 70.5, 113.1, 131.4, 113.2, 70.6, 30.4, 6.9, -0.1], "largest_force_left_eV_per_A": 0.04}}, "top": {"r²SCAN+rVV10": {"a_b_c_A": [5.22, 5.014, 5.046], "volume_per_cation_site_A3": 33.02, "by_element": {"Ca": {"coordination": 5.1, "bond_A": 2.259, "bader_charge_e": 1.57}, "Zr": {"coordination": 6.0, "bond_A": 2.114, "bader_charge_e": 2.67}, "O": {"coordination": 3.0, "bond_A": 2.104, "bader_charge_e": -1.34}}, "mean_anion_shifts_from_fluorite_A": {"tetragonal_along_a": 0.357, "polar_along_c": 0.621, "antipolar_along_c": 0.621}, "mean_stress_in_the_plane_GPa": -3.8}, "gap_eV": {"r²SCAN+rVV10": 3.74, "HSE06": 4.81}}}}, "easiest_uniform_route": {"r²SCAN+rVV10": "by the tetragonal structure", "r²SCAN": "by the tetragonal structure", "PBEsol": "by the tetragonal structure", "HSE06": "by the tetragonal structure"}, "lowest_free_path_found": {"search": "PET-MAD relaxed 14 paths, towards 3 reversed states. The one that was kept, by its r²SCAN+rVV10 top, began as the route by the tetragonal structure, taken as a moving front. It has 2 high summits in PET-MAD, of which r²SCAN+rVV10 refined 1.", "barrier_meV_per_formula_unit": {"r²SCAN+rVV10": 26.9, "r²SCAN": 27.8, "PBEsol": 26.0, "LDA": 19.5, "HSE06": 26.7}, "r²SCAN+rVV10": {"barrier_eV_per_cell": 0.86, "barrier_over_the_lowest_uniform_one": 0.8, "rows_of_oxygen_at_the_top": {"under a fifth of the way": 0, "on their way": 7, "over four fifths of the way": 1}}, "top": {"r²SCAN+rVV10": {"a_b_c_A": [5.22, 5.014, 5.133], "angles_deg": [90.8, 89.8, 90.0], "volume_per_cation_site_A3": 33.59, "by_element": {"Ca": {"coordination": 6.7, "bond_A": 2.318, "bader_charge_e": 1.58}, "Zr": {"coordination": 6.5, "bond_A": 2.135, "bader_charge_e": 2.69}, "O": {"coordination": 3.3, "bond_A": 2.139, "bader_charge_e": -1.35}}, "mean_anion_shifts_from_fluorite_A": {"tetragonal_along_a": 0.281, "polar_along_c": -0.112, "antipolar_along_c": -0.09}, "mean_stress_in_the_plane_GPa": -4.3}, "gap_eV": {"r²SCAN+rVV10": 4.37, "HSE06": 5.5}}}, "changes": {"from": "ZrO2 with Ca on 3.12% of the cation sites and compensating vacancies on 1.56% of the O sites, as a (001) film at 0% biaxial strain", "the barrier to uniform reversal by the tetragonal structure, in meV per formula unit": {"r²SCAN+rVV10": 1.0, "PBEsol": 0.0, "HSE06": 0.4, "methods_agree_on_the_sign": "too close to tell"}, "the barrier to uniform reversal with the layers changing roles, in meV per formula unit": {"r²SCAN+rVV10": 2.3, "r²SCAN": 2.8, "PBEsol": 1.1, "LDA": -0.3, "HSE06": 1.8, "methods_agree_on_the_sign": "too close to tell"}, "the barrier to uniform reversal across the cation planes, in meV per formula unit": {"r²SCAN+rVV10": -2.3, "r²SCAN": -4.5, "PBEsol": -1.8, "LDA": 1.9, "HSE06": -5.1, "methods_agree_on_the_sign": "too close to tell"}, "the barrier on the lowest free path found, in meV per formula unit": {"r²SCAN+rVV10": -1.1, "r²SCAN": -0.5, "PBEsol": -2.2, "LDA": -3.7, "HSE06": -1.6, "methods_agree_on_the_sign": "too close to tell"}, "the polarisation that reverses by the tetragonal structure, in μC/cm²": {"r²SCAN+rVV10": 3.0, "r²SCAN": 3.3, "PBEsol": 2.8, "LDA": 2.2, "methods_agree_on_the_sign": "yes"}, "the polarisation that reverses across the cation planes, in μC/cm²": {"r²SCAN+rVV10": -0.8, "r²SCAN": -1.0, "PBEsol": -0.6, "LDA": 0.0, "methods_agree_on_the_sign": "too close to tell"}}, "r²SCAN+rVV10_structure_at_the_top_by_the_tetragonal_structure": {"cell_A": [[10.44, 0.0, 0.0], [0.0, 10.028, 0.0], [0.041, -0.089, 10.275]], "fractional_positions": {"Ca": "0.9963 0.0051 0.0270", "Zr": "0.9940 0.0050 0.5289; 0.0071 0.2388 0.2750; 0.0105 0.2441 0.7785; 0.9924 0.5061 0.0283; 0.9948 0.4949 0.5176; 0.0082 0.7490 0.2779; 0.0206 0.7331 0.7621; 0.2536 0.0019 0.2728; 0.2601 0.0109 0.7824; 0.2382 0.2469 0.0279; 0.2408 0.2478 0.5278; 0.2558 0.5063 0.2796; 0.2659 0.5095 0.7832; 0.2346 0.7484 0.0306; 0.2470 0.7531 0.5258; 0.4910 0.0070 0.0290; 0.4887 0.0081 0.5272; 0.5045 0.2455 0.2769; 0.5105 0.2530 0.7782; 0.4890 0.5093 0.0337; 0.4914 0.5056 0.5269; 0.5092 0.7456 0.2830; 0.5182 0.7481 0.7805; 0.7566 0.0047 0.2737; 0.7448 0.0139 0.7652; 0.7412 0.2406 0.0265; 0.7430 0.2523 0.5208; 0.7574 0.5030 0.2764; 0.7641 0.5086 0.7779; 0.7386 0.7432 0.0359; 0.7504 0.7511 0.5273", "O": "0.1447 0.1222 0.1552; 0.1042 0.1153 0.4002; 0.1444 0.1115 0.6465; 0.1172 0.1247 0.8931; 0.0786 0.3572 0.1250; 0.1573 0.3645 0.3812; 0.0822 0.3533 0.6244; 0.1699 0.3641 0.8761; 0.1404 0.6101 0.1476; 0.1067 0.6183 0.3990; 0.1504 0.6162 0.6507; 0.1138 0.6157 0.8991; 0.0993 0.8563 0.1420; 0.1622 0.8626 0.3813; 0.0909 0.8555 0.6208; 0.1474 0.8648 0.8761; 0.3907 0.1385 0.1491; 0.3532 0.1339 0.3990; 0.3928 0.1416 0.6502; 0.3612 0.1423 0.9012; 0.3317 0.3979 0.1241; 0.4097 0.3914 0.3766; 0.3327 0.3979 0.6249; 0.4222 0.4026 0.8741; 0.3883 0.6416 0.1530; 0.3574 0.6343 0.4003; 0.4025 0.6420 0.6506; 0.3630 0.6450 0.9020; 0.3376 0.8974 0.1198; 0.4099 0.8890 0.3804; 0.3381 0.8974 0.6273; 0.4187 0.8985 0.8711; 0.6383 0.1103 0.1458; 0.6035 0.1156 0.3952; 0.6401 0.1259 0.6429; 0.6048 0.1169 0.8957; 0.5811 0.3546 0.1229; 0.6584 0.3611 0.3756; 0.5857 0.3671 0.6278; 0.6745 0.3557 0.8705; 0.6371 0.6125 0.1557; 0.6083 0.6181 0.4048; 0.6529 0.6265 0.6542; 0.6131 0.6150 0.9043; 0.5840 0.8566 0.1287; 0.6623 0.8606 0.3817; 0.5968 0.8745 0.6356; 0.6818 0.8627 0.8821; 0.8788 0.1461 0.1577; 0.8553 0.1265 0.4043; 0.8912 0.1334 0.6489; 0.8561 0.1239 0.8936; 0.8274 0.4017 0.1131; 0.9057 0.3831 0.3741; 0.8337 0.3929 0.6231; 0.9213 0.4009 0.8692; 0.8912 0.6351 0.1519; 0.8554 0.6287 0.4010; 0.9022 0.6259 0.6442; 0.8669 0.6587 0.8953; 0.8375 0.8857 0.1301; 0.9067 0.8820 0.3899; 0.8526 0.8786 0.6564"}}, "run_times": ["tighter r²SCAN+rVV10 relaxations of the phases in our DFT code, 6 runs (95 atoms): 40 to 106 s each on 8 vCPUs (AMD EPYC, Intel Xeon).", "one route's r²SCAN+rVV10 relaxations and elastic bands in our DFT code, with starts and steps from PET-MAD, 3 runs (95 atoms): 843 to 2,084 s each on 8 vCPUs (Intel Xeon).", "a search for paths with PET-MAD, and its r²SCAN+rVV10 saddles in our DFT code, 2 runs (95 atoms): 1,175 to 1,204 s each on 16 vCPUs (AMD EPYC).", "r²SCAN+rVV10 single points in our DFT code, with a search for lower electronic states and Bader charges (95 atoms): 4,144 s on 8 vCPUs (Intel Xeon).", "the phases, bands and saddle relaxed again in r²SCAN, in our DFT code, with steps from PET-MAD (95 atoms): 1,166 s on 8 vCPUs (AMD EPYC).", "tighter r²SCAN relaxations of the phases in our DFT code (95 atoms): 354 s on 8 vCPUs (Intel Xeon).", "r²SCAN single points in our DFT code, with a search for lower electronic states (95 atoms): 3,196 s on 8 vCPUs (Intel Xeon).", "the phases, bands and saddle relaxed again in PBEsol, in our DFT code, with steps from PET-MAD (95 atoms): 3,529 s on 8 vCPUs (Intel Xeon).", "tighter PBEsol relaxations of the phases in our DFT code (95 atoms): 220 s on 8 vCPUs (Intel Xeon).", "PBEsol single points in our DFT code, with a search for lower electronic states (95 atoms): 364 s on 8 vCPUs (Intel Xeon).", "the phases, bands and saddle relaxed again in LDA, in our DFT code, with steps from PET-MAD (95 atoms): 3,852 s on 8 vCPUs (Intel Xeon).", "tighter LDA relaxations of the phases in our DFT code (95 atoms): 123 s on 8 vCPUs (AMD EPYC).", "LDA single points in our DFT code, with a search for lower electronic states (95 atoms): 122 s on 8 vCPUs (AMD EPYC).", "HSE06 single points in our DFT code, with a search for lower electronic states (95 atoms): 4,763 s on 16 vCPUs (Intel Xeon).", "r²SCAN+rVV10 single points in our DFT code, with a search for lower electronic states and Berry phases (95 atoms): 2,170 s on 16 vCPUs (Intel Xeon).", "r²SCAN single points in our DFT code, with a search for lower electronic states and Berry phases (95 atoms): 1,327 s on 8 vCPUs (AMD EPYC).", "PBEsol single points in our DFT code, with a search for lower electronic states and Berry phases (95 atoms): 1,366 s on 8 vCPUs (Intel Xeon).", "LDA single points in our DFT code, with a search for lower electronic states and Berry phases (95 atoms): 293 s on 8 vCPUs (AMD EPYC)."]}